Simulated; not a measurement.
{"formula": "AgScSnSe4", "space_group": "Imma", "property": "relaxed structure and formation energy", "method": {"name": "r²SCAN+rVV10", "program": "dft", "known_error": "On compounds with a large volume per atom in our tests, it missed measured formation enthalpies by 0.06 eV per atom and volumes by 1.7% on average. Its competing phases and elements may have used any of our builds. Put on one zero, their energies agreed within 0.13 meV per atom in nine of ten, but about one magnetic run in fifty ended in another state."}, "notes": ["A learned potential took the relaxation's first steps, and DFT finished it. No distortion of lower symmetry was looked for, except any that an order of spins or orbitals brings, so the crystal may be unstable against one.", "The values with spin–orbit coupling rest on a further run, with no atom moved. All the others leave it out.", "The hull is built from a list of measured and predicted phases of these elements, in the same method. Most of those were relaxed by a learned potential and then loosely by DFT, which in a few left the potential's cell as it was.", "In our tests the cohesive energies of 22 transition metals missed by 0.4 eV per atom on average, and a compound carries its elements' errors in proportion.", "A label such as Se1 counts that element's sites, in the structure's order.", "The formation energy is relative to fcc Ag, hcp Sc (ferromagnetic in r²SCAN+rVV10, unlike the real metal; the moments lower that metal by about 40 meV per Sc atom), grey Sn and trigonal Se.", "Our list of phases has no other structure of this formula, so none was compared.", "r²SCAN+rVV10 puts Cu's and Ag's filled d levels too high, so such a compound's gap is typically 0.6 to 1.1 eV too narrow, and can close."], "caution": "Some of these results are doubtful; see the notes after them.", "structure": {"cell": {"a": 7.874, "b": 8.018, "c": 11.218}, "sites": [["Ag", "4e", 0, 0.25, 0.636], ["Sc", "4c", 0.25, 0.25, 0.25], ["Sn", "4a", 0, 0, 0], ["Se", "8h", 0, 0.0199, 0.2406], ["Se", "8i", 0.2362, 0.25, 0.0061]], "relaxed_in": "r²SCAN+rVV10", "before_relaxation": {"source": "a calculated one from the Alexandria database", "space_group": "Imma", "cell": {"a": 7.955, "b": 8.125, "c": 11.396}, "sites": [["Ag", "4e", 0, 0.25, 0.6359], ["Sc", "4c", 0.25, 0.25, 0.25], ["Sn", "4a", 0, 0, 0], ["Se", "8h", 0, 0.0212, 0.2409], ["Se", "8i", 0.2369, 0.25, 0.0079]]}}, "values": {"formation_energy_eV_per_atom": -0.905, "energy_above_hull_meV_per_atom": 20, "cohesive_energy_eV_per_atom": 4.0, "band_gap_eV": 0.0, "states_at_fermi_level_per_eV_per_atom": 0.019, "unenhanced_sommerfeld_coefficient_mJ_per_K2_per_mol_of_atoms": 0.04, "density_g_per_cm3": 5.51, "volume_Å3_per_atom": 25.29, "magnetic_order": "none", "formation_energy_with_spin_orbit_eV_per_atom": -0.902, "band_gap_with_spin_orbit_eV": 0.0, "states_at_fermi_level_with_spin_orbit_per_eV_per_atom": 0.015, "dimensions_of_bonding": 3, "is_polar": false, "nearest_neighbours_Å": {"Ag–Se": 2.57, "Sc–Se": 2.7, "Sn–Se": 2.7}, "neighbours": {"Ag": "4 Se (2 at 2.57 and 2 at 2.62 Å) [AgSe₄ tetrahedron, angles 105 to 115°]", "Sc": "6 Se (4 at 2.70 and 2 at 2.74 Å) [ScSe₆ octahedron, angles 86 to 94°]", "Sn": "6 Se (2 at 2.70 and 4 at 2.74 Å) [SnSe₆ octahedron, angles 86 to 94°]", "Se1": "1 Ag at 2.57 Å, 2 Sc at 2.70 Å and 1 Sn at 2.70 Å", "Se2": "1 Ag at 2.62 Å, 2 Sn at 2.74 Å and 1 Sc at 2.74 Å"}, "shortest_distances_of_other_pairs_Å": {"Sc–Sc": 3.94, "Sc–Sn": 3.97}, "lowest_mixture_of_other_formulas": [{"formula": "AgScSe2", "space_group": "P-3m1", "share_of_atoms": 0.571, "formation_energy_eV_per_atom": -1.285, "structure_is_from": "the Materials Project"}, {"formula": "SnSe2", "space_group": "P-3m1", "share_of_atoms": 0.429, "formation_energy_eV_per_atom": -0.443, "structure_is_from": "the Materials Project"}], "energy_above_that_mixture_meV_per_atom": 20}, "notes_on_the_results": {"notes": ["The states at the Fermi level are averaged over about 0.1 eV. The mesh of k-points doesn't resolve so few, so they and the Sommerfeld coefficient are only rough.", "Through its 4 Se, Ag shares corners with 6 Sc and 6 Sn. Through its 6 Se, Sc shares edges with 2 Sc and 4 Sn, and corners with 6 Ag. Through its 6 Se, Sn shares edges with 4 Sc and 2 Sn, and corners with 6 Ag.", "No lower state came from starting with parallel spins.", "Any gap is under 0.05 eV, as the valence and conduction bands touch or nearly do. They are at most 0.01 eV apart.", "With spin–orbit coupling any gap is at most 0.04 eV."]}, "run_times": {"relaxation_and_ground_state": ["The learned potential PET-MAD, first guess at the structure, which DFT may not use (14 atoms): 13 s on 4 vCPUs (AMD EPYC).", "r²SCAN+rVV10 single point, 2 runs (14 atoms): 16 s (5×5×5 k-mesh, light settings) and 17 s (3×3×3 k-mesh, spin-polarised) on 4 vCPUs (AMD EPYC).", "r²SCAN+rVV10 single point, 3 runs (14 atoms): from 10 s (5×5×5 k-mesh, spin-polarised, light settings) to 14 s (288 k-points) on 16 vCPUs (AMD EPYC), summing to 35 s.", "r²SCAN+rVV10 relaxation (14 atoms, 5×5×5 k-mesh, 5 steps): 14 s on 16 vCPUs (AMD EPYC).", "r²SCAN+rVV10 single point with band energies, 4 runs (14 atoms, 5×5×5 k-mesh): from 10 s (bands at 11 k-points) to 34 s (bands at 373 k-points) on 16 vCPUs (AMD EPYC), summing to 71 s.", "r²SCAN+rVV10 single point with density of states (14 atoms, 4×4×4 k-mesh, 8×8×8 k-mesh for the density of states): 23 s on 16 vCPUs (AMD EPYC).", "r²SCAN+rVV10+SOC single point with density of states (14 atoms, 4×4×4 k-mesh, 8×8×8 k-mesh for the density of states): 5.2 min on 16 vCPUs (AMD EPYC).", "r²SCAN+rVV10+SOC single point with band energies (14 atoms, 4×4×4 k-mesh, bands at 12 k-points): 38 s on 16 vCPUs (AMD EPYC).", "Together these used 2.2 vCPU-hours."]}}